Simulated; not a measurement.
{"material": "amorphous Al₇₄Si₁₈B₈ oxynitride with 34% N", "nominal_atomic_percent": {"Al": 31.37, "B": 3.39, "N": 19.59, "O": 38.02, "Si": 7.63}, "how_its_cells_were_made": "The learned potential PET-MAD-S 1.6 cooled 6 melts of about 100 atoms (starting temperature 3800 to 4300 K) at 100 to 120 K/ps, with its pressure corrected to DFT's, to 45% of their starting temperature, and then to 300 K in a few ps. VASP, in r²SCAN+rVV10 without spin, then relaxed each glass's atoms and volume at 0 K. Springs kept the hot anions from pairing. So fast a quench leaves more disorder than a real glass has, and the composition may really crystallise or unmix.", "cell": "Number 4 of 6. One cell's values scatter about the glass's.", "atoms_in_the_cell": {"Al": 30, "B": 3, "N": 19, "O": 37, "Si": 8}, "structure": {"method": "A learned potential's quench, last relaxed in r²SCAN+rVV10 by our DFT code.", "cubic_cell_side_angstrom": 10.295, "positions_angstrom": {"Al": [[7.51, 1.0, 3.21], [6.05, 5.89, 4.52], [4.17, 4.51, 2.87], [5.24, 0.77, 9.69], [3.8, 2.95, 10.19], [9.12, 8.92, 5.88], [0.87, 4.24, 3.64], [10.15, 0.11, 1.33], [7.7, 4.54, 7.1], [2.33, 1.67, 7.55], [1.0, 5.71, 10.2], [2.09, 8.45, 0.65], [5.53, 7.85, 8.77], [0.15, 9.59, 8.76], [0.18, 0.85, 4.27], [7.85, 2.1, 0.45], [2.71, 2.5, 4.59], [4.58, 3.29, 7.19], [6.85, 5.37, 9.93], [6.41, 3.92, 1.83], [9.18, 1.48, 7.02], [3.92, 0.43, 5.6], [0.28, 3.56, 6.15], [4.22, 0.21, 2.49], [0.81, 6.7, 4.96], [3.33, 9.03, 8.02], [6.85, 3.46, 5.04], [3.94, 5.72, 0.52], [4.11, 7.59, 3.41], [0.61, 2.46, 9.33]], "B": [[10.17, 3.24, 1.16], [1.77, 9.2, 2.85], [2.65, 0.95, 0.27]], "N": [[6.17, 7.45, 3.41], [5.84, 4.24, 3.66], [0.67, 8.65, 2.0], [8.87, 3.21, 6.63], [4.62, 4.02, 1.15], [4.4, 7.67, 7.41], [1.72, 8.62, 8.96], [9.73, 1.96, 0.55], [3.48, 2.24, 6.2], [3.56, 4.93, 7.08], [6.96, 0.59, 10.25], [2.02, 7.23, 6.25], [3.98, 1.08, 0.85], [1.28, 3.27, 7.7], [3.15, 8.89, 2.35], [2.36, 1.81, 9.48], [0.85, 2.5, 4.67], [7.35, 9.31, 5.31], [1.02, 5.9, 8.38]], "O": [[0.96, 6.2, 3.18], [7.3, 8.43, 1.13], [4.55, 9.05, 4.64], [4.01, 6.19, 2.35], [9.71, 0.32, 5.75], [2.71, 10.27, 6.93], [10.06, 3.72, 2.39], [4.86, 2.39, 8.82], [9.94, 7.9, 4.86], [0.13, 0.99, 8.23], [1.63, 0.12, 0.73], [4.6, 9.45, 9.23], [7.14, 1.65, 4.87], [7.17, 3.68, 0.1], [4.33, 6.41, 4.94], [2.42, 6.69, 0.45], [2.94, 4.51, 9.6], [7.39, 5.29, 5.47], [5.37, 0.42, 6.54], [9.97, 8.4, 7.48], [8.74, 7.07, 2.85], [0.47, 5.01, 5.23], [6.21, 3.51, 6.69], [7.76, 0.64, 7.44], [1.5, 10.08, 3.83], [9.32, 9.55, 10.17], [9.24, 0.52, 2.93], [10.03, 6.48, 0.76], [7.57, 5.59, 8.41], [7.03, 5.73, 1.43], [0.56, 3.97, 0.16], [6.09, 10.18, 3.01], [5.33, 6.41, 9.87], [3.75, 1.2, 3.89], [7.27, 2.37, 2.18], [7.17, 8.45, 8.88], [2.68, 3.95, 3.54]], "Si": [[1.13, 7.44, 7.72], [6.15, 8.97, 4.21], [7.31, 7.17, 2.14], [2.2, 4.69, 8.07], [10.23, 7.11, 2.23], [6.87, 0.44, 6.13], [7.63, 9.36, 10.11], [3.62, 6.53, 6.48]]}}, "density": {"method": "The volume that VASP's r²SCAN+rVV10 gave after the learned potential's quench.", "known_error": "It was 4% from the measured density (root mean square) in 45 oxide glasses and dense films.", "g_per_cm3": 2.93}, "thermal_conductivity": {"method": "Calculated by the harmonic theory of Allen and Feldman, in r²SCAN+rVV10 without spin, by our plane-wave PAW DFT code. That relaxed the cell's atoms again at its volume, to 0.003 eV/Å, and found its force constants by perturbation theory, at 500 eV and Γ. They were interpolated to 4×4×4 wavevectors, with the long-ranged forces of the Born charges. A mode's diffusivity sums its couplings to the others by the heat flux, and we gave that sum's delta function a Gaussian's standard deviation of 1.7 meV, which is four spacings of the lower half of the modes. The modes have Bose–Einstein statistics, and the structure is frozen at every temperature. Anharmonicity, the long free paths of sound waves, any electrons' heat and a film's interfaces are left out.", "known_error": "It usually reads low, and it failed its check on films. For about 55 bulk oxide glasses at room temperature, it gave a median 0.8 of the measured value, and 0.65 to 1.1 for eight in ten. About a quarter of those were measured as diffusivities, which we multiplied by our own heat capacities. For 19 oxide and nitride films the median was 0.8 too, but that range was 0.5 to 1.6, and it predicted the changes between one laboratory's films no better than assuming none. In–Zn and In–Ga–Zn oxides read 0.45 to 0.75, and no oxide of Hf or Zr could be checked. Other temperatures are nearly unchecked, and the cold values can be much lower still, as Si₃N₄'s was at 100 K.", "cautions": ["Some of these results are doubtful; see the notes after them."], "at_300_k_w_per_m_k": 1.29, "along_x_y_and_z_at_300_k_w_per_m_k": [1.21, 1.38, 1.28], "by_temperature_w_per_m_k": {"100 K": 0.516, "150 K": 0.799, "200 K": 1.01, "250 K": 1.17, "300 K": 1.29, "400 K": 1.44, "500 K": 1.53, "600 K": 1.58}, "notes_on_the_results": {"cautions": ["In this cell, some interpolated modes away from Γ are imaginary, and are left out.", "In this cell, halving or doubling the Gaussian changes the value at 100 K by 23%."]}}, "dielectric_response": {"method": "Perturbation theory in r²SCAN+rVV10 by our DFT code, on a shifted 2×2×2 mesh, with the ions' part from the harmonic modes at Γ. One soft mode can dominate that part in a cell.", "known_error": "These weren't themselves checked against measurements. In 356 oxide cells both constants were a median 2% above those of a method in VASP, whose static constant erred by about 25% against measured oxides. That one was 1.6 to 1.8 times too high for five of nine films with much La or Zr, and only 0.4 to 0.6 of the four highest measured constants, those of Nb₂O₅, SrTa₂O₆, LaLuO₃ and a bismuth borate.", "electronic_dielectric_constant": 3.14, "static_dielectric_constant": 8.22, "mean_born_charges_e": {"Al": 2.7, "B": 1.92, "N": -2.18, "O": -1.9, "Si": 3.12}}, "run_times": ["r²SCAN+rVV10 relaxation, perturbation theory with a field and Allen–Feldman sums in our DFT code (97 atoms): 308 s on 16 vCPUs (AMD EPYC)."]}